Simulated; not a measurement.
{"formula": "SrCu2O2", "space_group": "I4_1/amd", "property": "point defect", "of": {"defect": "Sr vacancy"}, "method": {"name": "r²SCAN supercell at one k-point, searched from several starting structures in PBEsol, corrected for its size, and set against HSE06's band edges", "program": "VASP 6.6.1, with our DFT code for the band edges and the permittivity, and pydefect 0.10.1 for the correction", "known_error": "This sort of defect wasn't checked systematically, but donors' levels deeper than 0.1 eV were 0.4 eV from measured ones on average, and anion vacancies' 0.6 eV; formation energies were 0.5 eV off for Schottky and Frenkel pairs, nearly all in halides, and a like calculation of neutral oxygen vacancies was 0.8 eV off."}, "notes": ["Charges from +2 to −2 were calculated, in a supercell of 50 atoms whose images lie 9.8 Å apart. There, at one mean-value k-point, away from Γ, VASP relaxed ten defect structures with PBEsol, and then, with r²SCAN, the best at each charge that the defect held. A relaxation stops, often at its first step in the second functional, once it is predicted to gain under 4 meV more in the first or 8 meV in the second, and that gain is counted. One that runs out of steps may have up to 50 meV left. The size correction (after Kumagai and Oba) uses a static permittivity of 8.8 to 15.9 by axis.", "At a charge of 0 or above, the vacancy's holes can bond the anions around it in many ways. So further starting structures brought those anions together, or moved one towards the empty site. The most promising new structures, if any, were also relaxed in r²SCAN, and count where it finds them clearly lower. A still lower one isn't ruled out.", "The remaining notes are on the crystal's structure and ground state.", "r²SCAN binds monovalent Cu in oxides too weakly against divalent Cu and the metal, by about 0.1 eV for each Cu atom in our test against measurement. So it makes Cu₂O unstable against CuO and Cu, though the real one is stable.", "r²SCAN puts Cu's and Ag's filled d levels too high, so such a compound's gap is typically 0.8 to 1.5 eV too narrow, and can close."], "caution": "Some of these results are doubtful; see the notes after them.", "values": {"host_band_gap_eV": 3.19, "stable_charges": [-1, -2], "further_charges_may_be_stable": true, "transition_levels": [{"charges": "-1/-2", "above_valence_band_eV": null, "below_conduction_band_eV": null}], "formation_energy_with_fermi_level_at_valence_band_top_eV": {"-1": null, "-2": 2.8}, "formation_energy_with_fermi_level_in_mid_gap_eV": -0.39, "growth_for_these_energies": {"favours_the_defect": "most", "chemical_potentials_from_elements_at_0_K_eV": {"Sr": -4.68}, "in_equilibrium_with": ["the phases into which the crystal would decompose, in its place", "elemental Cu", "solid SrCuO₂ from the Materials Project", "solid CuO from the Materials Project"]}, "opposite_growth": {"chemical_potentials_from_elements_at_0_K_eV": {"Sr": -4.52}, "in_equilibrium_with": ["the phases into which the crystal would decompose, in its place", "elemental Cu", "solid SrCuO₂ from the Materials Project", "solid Sr₂CuO₃ from the Materials Project"], "adds_to_formation_energy_eV": 0.16}}, "structure": {"origin_choice": 2, "cell": {"a": 5.459, "c": 9.795}, "sites": [["Sr", "4a", 0, 0.75, 0.125], ["Cu", "8d", 0, 0, 0.5], ["O", "8e", 0, 0.25, 0.1251]], "relaxed_in": "r²SCAN", "starting_structure": "a calculated one from the Materials Project"}, "ground_state": {"method": "r²SCAN", "program": "our DFT code", "energy_above_hull_meV_per_atom": 29, "magnetic_order": "none"}, "notes_on_the_results": {"notes": ["Aligned by the mean electrostatic potential, HSE06's valence-band top lies 0.92 eV below r²SCAN's, and its conduction-band bottom 0.12 eV above r²SCAN's, whose gap is 2.15 eV with the supercell's settings. Unless it is said below, a deep level stays put while those edges move, so its depth changes by that edge's shift.", "The level (−1/−2) isn't settled: at a charge of −1, no state was found that holds its hole, but with a calculated band mass of 1.2 free-electron masses that would be bound too tightly for a hydrogen-like model. It isn't known whether the defect can turn positive.", "At a charge of −2, its 6 nearest O (at first 2.45 to 2.73 Å away) move about 0.35 Å outwards.", "These energies put the crystal 29 meV per atom above its competing phases of other formulas, which is within the functional's error, so it is taken as level with them, which narrows the chemical potentials' range or fixes them.", "These further numbers aren't settled. With a calculated band mass of 1.2 free-electron masses, a hydrogen-like model would bind the hole at a charge of −1 by roughly 0.39 eV, though it doesn't hold for so tight an orbit.", "Whether a charge more positive than −1 is stable isn't known, since that turns on an energy that this method can't give.", "These numbers aren't settled, and are only for information. With the Fermi level at the valence-band top, the formation energy came out at 2.45 eV or less at a charge of 0 and 2.55 eV or less at −1. A bound isn't a run's energy, but that of the next charge with a weakly bound carrier added.", "O₂ is taken as no richer than at 1000 K and 1 bar, and all else is at 0 K. With the Fermi level less than 1.79 eV below the conduction-band bottom its energy is below zero, so it would form until it had pushed the Fermi level back.", "HSE06 often makes so wide a gap too narrow, by a few tenths of an eV or, in the widest, by over 2 eV, so levels may lie further from one edge or both than is given, and one just inside the true gap may be missed. The edges' error also passes into the formation energies of charged states, and of those with a shallow or localised carrier."]}, "run_times": {"this_property": ["Our DFT code, r²SCAN single point (10 atoms, 75 k-points): 5 s on 4 vCPUs (Intel Xeon Platinum 8488C).", "Our DFT code, HSE06 single point (10 atoms, 75 k-points): 12 s on 16 vCPUs (AMD EPYC).", "Our DFT code, r²SCAN single point with band energies (10 atoms, 147 k-points, bands at 4 k-points): 7 s on 4 vCPUs (AMD EPYC).", "Our DFT code, r²SCAN DFPT Γ-point phonons, permittivity and Born charges with their ground state (10 atoms, 5×5×5 k-mesh, further k-points of its own for the field's response): 24 s on 16 vCPUs (AMD EPYC).", "pydefect, finite-size charge corrections, 6 runs: 2 s each on 4 vCPUs, summing to 12 s.", "Its runs, timed or not, include those on the perfect crystal, and any on an element, but not those behind its hull of competing phases."]}}